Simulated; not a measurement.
{"step": "SiH(CH3)3* → SiH(CH3)2* + CH3*", "covered_by": "Si*, 12 in the cell, or 11.8 a nm²", "face": "Ru(0001)", "about": "Part of a network of reactions for the thermal atomic layer deposition of Ru on itself. The slab was cut from the crystal at rev-vdW-DF2's lattice (a = 2.711, c = 4.276 Å), and is 6.4 Å thick, with its lowest 50% of atoms held. In rev-vdW-DF2's tests of this slab with Cl, CO and an adatom, a finer k-mesh than the energies' moved an energy of adsorption by up to 0.01 eV (0.5%), a wider cell (where the site was the same) by 0.01 eV (0.6%), and more held layers by 0.07 eV (3.3%), where the percentages are of those energies' mean size.", "method": "Plane-wave PAW DFT in our DFT code. rev-vdW-DF2 made the structures and vibrations, from starts that learned potentials proposed, and r²SCAN+rVV10, optB88-vdW and RPBE are single points on those structures. optB88-vdW is close kin to rev-vdW-DF2, so their agreement shows little. RPBE has no dispersion, so it binds large fragments too weakly, to the slab and to each other. A star marks what is adsorbed. Energies are electronic, with no zero-point energy unless they say so. PET-MAD ran with D3 dispersion. The slab is Ru64, with its lowest 32 atoms held, in a cell of 1.02 nm² by 27.5 Å, with a dipole correction. Its k-mesh is 2×2 shifted for structures and 3×3 shifted for energies, which are extrapolated from a Gaussian smearing of 0.2 eV. Each energy had a search for lower electronic states. rev-vdW-DF2's also tested for a magnet, and the other methods have spin only where it found one. In a bond or a structure the slab's atoms are marked (s) and the layer's (l), and z is from the slab's highest atom under the layer alone. Atoms count as bonded within 1.22 times the sum of their covalent radii plus 0.1 Å, and hollows of different stacking aren't told apart. Wavenumbers are with the slab held still, so by the reduced mass the stretch of a bond to one of its atoms is too low, by up to about half where that atom is much the lighter. The layer is held still too, so the stretch of a heavy atom's bond to one of its light atoms can be several times too low. The layer serves as the surface. Its atoms stay near their places in the lowest arrangement found in which all touch the slab, and none of the slab's moves by over about 1.8 Å. Each energy is taken against that layer alone. Whatever the equation names is added to the whole layer. Whether such a layer would form, or last at a process's temperature, isn't tested here. Each reactant and product is at its lowest found, in a cell of its own with the whole layer. But SiH(CH3)3* was sought by landing the free molecule, so a lower form may lie behind a barrier. A path may pass through such a form, and the values still count from the given one.", "the_layer_alone_in_rev-vdW-DF2": {"copies_by_their_bonds": {"Si to 3 Ru": 12}, "contacts_of_bonding_length_between_copies": {"Si–Si": 16}}, "search": "The learned potential PET-MAD began 18 scans and 40 guesses with the bonds half made, and refined the lowest. DFT tried 3 of its lowest paths, and a lower one may exist. Moves between sites are taken to be faster than the step.", "known_errors": ["Against 15 barriers of small molecules on Ru, Rh, Ir and NiAl, derived from measurements (three are those of functionals that match molecular beams, one of them RPBE), the mean absolute error was 0.41 eV (46% of the mean size) in rev-vdW-DF2, 0.50 (55%) in r²SCAN+rVV10, 0.35 (39%) in optB88-vdW and 0.16 (18%) in RPBE. On average rev-vdW-DF2 put the 7 from the gas 0.56 eV (77%) too low, the 5 splittings on the surface 0.29 eV (31%) too low and the 3 recombinations 0.28 eV (22%) too high. In rev-vdW-DF2, 29 differences between them of over 0.2 eV (0.87 on average) were 58% off, and 86% had the right sign. So rev-vdW-DF2 missed our pass mark (0.2 eV and 25%, with differences under 50% off and 85% right in sign). RPBE met it. Trends between faces are barely tested. No measured case had a halogen, a precursor or a large ligand, or was on Mo or a silicide.", "That check is of clean faces. Among spectators only two values were checked, water's binding among O on Ru and CO's barrier to burning among O on Rh (with 0.44 of a layer, against the measured 0.5), and the mean absolute error was 0.18 eV (20% of the mean size) in rev-vdW-DF2, 0.33 (37%) in r²SCAN+rVV10, 0.18 (21%) in optB88-vdW and 0.27 (30%) in RPBE. These are too few for a pass.", "A lower arrangement may exist. A fragment that is no step's reactant has seldom had such a start.", "Of 161 random states and tops on covered faces, a search twice as long from another seed found one lower by over 0.1 eV for 29 (18%), by 1.12 eV at most, and only a higher one for 25. It found one for 1 of the 2 that had none.", "In 14 random cases with no spin in the narrower cells, VASP's r²SCAN+rVV10 gave the saddles' heights over their two ends within 0.008 eV of this program's on average (1.0% of their mean size), and 0.04 eV at worst."], "outcome": "The top is a saddle that was converged on DFT's forces, with a negative curvature along its mode. DFT relaxations from its two sides gave the structures before and after it. Those could stop at 0.05 eV/Å, so either may be a shelf and no true minimum.", "top_above_the_reactants_eV": {"covered": {"rev-vdW-DF2": 1.35, "r²SCAN+rVV10": 1.3, "optB88-vdW": 1.52, "RPBE": 1.63, "range": "0.33 eV, 23% of their mean size (0.22 eV without RPBE)"}}, "top_above_the_free_molecule_eV": {"covered": {"r²SCAN+rVV10": 0.79, "optB88-vdW": 0.94, "RPBE": 1.86, "signs": "agree"}, "clean": {"r²SCAN+rVV10": -0.03, "optB88-vdW": 0.51, "RPBE": 1.89}}, "rise_of_the_top_from_the_clean_face_eV": {"r²SCAN+rVV10": 0.82, "optB88-vdW": 0.43, "RPBE": -0.04, "signs": "differ, but only by RPBE's"}, "rates": {"about": "By transition-state theory, at kT/h over the highest in free energy of the top and the two sides, with no tunnelling, diffusion or count of equivalent paths. Where two fragments meet, a constant is per site, and is to be multiplied by both coverages. The adsorbate's atoms vibrate harmonically on a rigid slab, with imaginary modes and those under 50 cm⁻¹ raised to that, which understates the entropy of what is loosely bound. They leave out the layer's own vibrations and the entropy of its arrangements. The products apart have no energy here, so no rise to them is counted.", "°C": [200, 300, 400], "forward": {"rev-vdW-DF2_zero_point_change_to_the_top_eV": -0.02, "rev-vdW-DF2_prefactor_over_the_top_at_300_°C_per_s": "3.4e+11", "log10_rate_constant_per_s": {"rev-vdW-DF2": [-2.6, -0.2, 1.6], "r²SCAN+rVV10": [-2.1, 0.3, 1.9], "optB88-vdW": [-4.4, -1.7, 0.3], "RPBE": [-5.6, -2.6, -0.5], "range": [3.5, 2.9, 2.4], "range_without_RPBE": [2.3, 2.0, 1.6]}}, "from_the_gas": {"about": "Of an ideal gas that is trapped at every collision, and then either leaves or takes this step, on 15 sites a nm².", "collisions_per_site_and_s_at_10_Pa": [9400.0, 8500.0, 7900.0], "log10_chance_per_collision": {"rev-vdW-DF2": [-13.0, -11.4, -10.2], "r²SCAN+rVV10": [-12.6, -11.0, -9.9], "optB88-vdW": [-14.2, -12.3, -11.0], "RPBE": [-24.0, -20.4, -17.8], "range": [11.4, 9.4, 7.9], "range_without_RPBE": [1.6, 1.3, 1.1]}}}, "in_rev-vdW-DF2": {"apart": {"SiH(CH3)3*": "no bond to the slab"}, "along_the_path": {"before": {"eV_against_the_top_on_the_structures_mesh": -1.04, "parting_C1–Si5_Å": 1.88, "bonded": "no bond to the slab"}, "top": {"eV_against_the_top_on_the_structures_mesh": 0.0, "parting_C1–Si5_Å": 2.27, "bonded": "C to 1 Si"}, "after": {"eV_against_the_top_on_the_structures_mesh": -2.18, "parting_C1–Si5_Å": 3.58, "bonded": "C to 1 Si; Si to 1 Si"}}, "at_the_top": {"bonds_to_the_slab_Å": {"C1–Si(l)": [1.98]}, "own_bonds_Å": {"C1–Si5": 2.27, "Si5–H6": 1.49, "Si5–C7": 1.86, "Si5–C11": 1.86}, "bader_charge_e": -0.03, "bader_charges_e": {"C1": -0.86, "Si5": 2.57, "C7": -0.78, "C11": -0.78}, "work_function_eV": {"the_layer_alone": 5.14, "with_it": 3.68}, "wavenumbers_cm-1": "167i 37 65 96 112 122 145 158 202 205 209 241 406 623 634 684 690 769 773 842 859 893 915 972 1212 1239 1245 1352 1377 1385 1388 1398 2144 2750 2919 2923 2960 2995 3000 3018 3026 3070", "structure_Å": "C1 0.00 0.00 3.22; H2 0.09 1.10 3.24; H3 0.90 -0.66 3.16; H4 -0.82 -0.41 3.82; Si5 1.61 0.46 4.76; H6 0.67 0.01 5.83; C7 1.93 2.29 4.92; H8 1.05 2.90 4.68; H9 2.75 2.61 4.26; H10 2.20 2.47 5.97; C11 3.07 -0.67 4.66; H12 3.46 -0.80 5.69; H13 3.87 -0.26 4.03; H14 2.81 -1.67 4.28; Si(l) -0.31 -0.16 1.27"}}, "notes": ["SiH(CH3)3* is taken as it lands from the gas, with no full bond from its Si to the slab. A form with one may be much lower, and may be the one in which it lands on another face.", "The two faces' tops are bound in unlike ways, so their difference includes a change of path.", "In RPBE the reactant lies above the free molecule at this structure, so barriers and rates from that state mean little there."], "doubts": ["Some of these results are doubtful; see the notes after them."], "notes_on_the_results": {"doubts": ["SiH(CH3)3* moves an atom of the slab or the layer by 0.95 Å, so it doesn't simply lie on the face as that was cut."]}, "run_times": ["a search for a fragment's layers with the learned potential PET-MAD (86 atoms): 1,168 s on 16 vCPUs (AMD EPYC).", "anneals by molecular dynamics, and relaxations with a learned potential, and not DFT (76 atoms): 113 s on one shared H100.", "relaxations with a learned potential, and not DFT (76 atoms): 2 s on one shared H100.", "rev-vdW-DF2 relaxation of a slab in our DFT code, 4 runs (76 atoms): 38 to 85 s each on 16 vCPUs (AMD EPYC).", "rev-vdW-DF2 single point on a slab in our DFT code, with a search for lower electronic states, 4 runs (76 to 90 atoms): 19 to 721 s each on 16 vCPUs (AMD EPYC, Intel Xeon).", "a search for a fragment's poses with the learned potential PET-MAD (90 atoms): 1,359 s on 16 vCPUs (Intel Xeon).", "a search for a step's saddles with the learned potential PET-MAD (90 atoms): 2,997 s on 16 vCPUs (Intel Xeon).", "rev-vdW-DF2 search for a saddle and its ends in our DFT code, with the learned potential PET-MAD choosing the steps (90 atoms): 3,612 s on 16 vCPUs (Intel Xeon).", "r²SCAN+rVV10 single point on a slab in our DFT code, with a search for lower electronic states, 2 runs (76 to 90 atoms): 148 to 205 s each on 16 vCPUs (AMD EPYC).", "optB88-vdW single point on a slab in our DFT code, with a search for lower electronic states, 2 runs (76 to 90 atoms): 53 to 111 s each on 16 vCPUs (AMD EPYC, Intel Xeon).", "RPBE single point on a slab in our DFT code, with a search for lower electronic states, 2 runs (76 to 90 atoms): 36 to 78 s each on 16 vCPUs (AMD EPYC, Intel Xeon).", "rev-vdW-DF2 force constants of an adsorbate by finite differences in our DFT code, 3 runs (90 atoms): 718 to 1,314 s each on 16 vCPUs (AMD EPYC, Intel Xeon)."]}